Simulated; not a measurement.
{"series": "The resistivity of foreign atoms between the sites of Co", "what_changes": "the foreign element", "about": "These values are gathered from the members' own records, and the series may have further members that aren't given here. A pair of members is compared in the methods that have both. The methods disagree on it if two put it in opposite orders, each by more than any stated margin, and it's otherwise too close to tell if one is within that margin. Signs are counted likewise. A percentage is null where the mean size is within the margin. Agreement between methods doesn't show that they're right.", "quantities": [{"quantity": "the added resistivity in the dilute limit, in µΩ·cm per at.%, as a mean over directions", "methods_and_checks": ["The cold residual resistivity of a lone relaxed defect, by plane-wave PAW DFT, with no spin–orbit coupling. This method passed its lab check on elemental metals. The main method differed from the measured residual resistivities of 67 solutes and vacancies, in 12 elemental metals, by 30% on average, where our limit for passing is 35%. The 6 vacancies were off by a factor of 1.6 on average (5 too high), and the 12 solutes in cobalt by a factor of 1.6 on average (11 too low). The worst was a magnetic solute, too low by a factor of 4.9 in r²SCAN, but within a quarter in three other functionals. The main method differed from 6 less certain values, among them Ru's only two, by a factor of 2.3 on average. We found no measurement for Rh, Ir or a compound."], "members": [{"member": "H"}, {"member": "B"}, {"member": "C"}, {"member": "N"}, {"member": "O"}, {"member": "F"}, {"member": "P"}, {"member": "S"}]}]}